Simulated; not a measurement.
{"material": "P4/nmm LaOBr(001) on monolayer MoSe₂", "what": "A dielectric film's permittivity, and the inverse capacitance of its ideal interface, calculated in r²SCAN+rVV10", "check_against_measurements": "The interface capacitance from this method failed its check against measurements, so it is only an ideal, abrupt interface's and shouldn't be taken for a real device's. On six measured capacitors it did worse than guessing, being about 60 m²/F too low for two of amorphous Al₂O₃, for which sapphire stood in, and from 7 too low to 9 too high for the others. The permittivities were far better than guessing, but also missed the bars that were set beforehand: the static one through a few crystals with soft modes, and the electronic one narrowly.", "cell": {"method": "Both lattices are from r²SCAN+rVV10 in VASP, and the channel is strained to fit the film. This is the pair's smallest fit, whose faces needn't be those that would grow. The learned potential PET-MAD, with D3's dispersion, relaxed 32 placings and chose the endings and how the two lie, on a thicker channel that was then cut to one layer. r²SCAN+rVV10 in our DFT code then relaxed the stack to 0.01 eV/Å, within any symmetry that it nearly had, and with the channel's furthest plane of atoms held where that potential left it. The DFT runs have no spin. It wasn't searched for unstable modes, and nothing tests whether the two would react.", "film": {"bulk_lattice_lengths_A": [4.143, 4.143, 7.401], "atoms": 150, "thickness_between_outer_atoms_A": 35.2, "plane_at_the_interface_before_relaxing": "5 Br"}, "channel": {"bulk_lattice_lengths_A": [3.31, 3.31, 13.126], "atoms": 27, "thickness_between_outer_atoms_A": 3.3, "plane_at_the_interface_before_relaxing": "9 Se", "strain_in_the_plane": "+2.2% and −1.7%"}, "shortest_distance_across": "3.67 Å, from the channel's Se to the film's Br"}, "definitions": "The permittivity is along the film's normal. For a film of thickness t, 1/C per area is t/(ε ε₀) plus this one interface's inverse capacitance, and a capacitor's other interface adds its own. t counts from where the film would begin if all its atoms had the density of its middle, and each Å by which that plane is moved into the film adds 11.29/ε m²/F. A negative value only means that the film acts thinner than t. The added oxide thickness is the same quantity in Å of SiO₂. The channel's quantum capacitance is left out, and is a further term in series, which can be far larger. Here t counts from 2.41 Å above the channel's highest atom. Our DFT code's own output counts t from the input's dielectric_boundary, midway between the two sides, so it prints another value.", "with_relaxed_ions": {"method": "r²SCAN+rVV10, with electrons drawn in by a charged sheet over the film. The ions relax in its field, at 0 K, with the film free along its normal and in shear but clamped in its plane. Constant forces cancel those that the first relaxation left.", "program": "our DFT code", "no_value": "It ran out of memory."}, "with_frozen_ions": {"method": "r²SCAN+rVV10, on 6×3 k-points with 0.026 eV of Fermi–Dirac smearing. A charged sheet over the film draws in 3×10¹² electrons per cm², and the values come from a straight line through the potential's change in the film. The ions are frozen.", "program": "Our DFT code (PAW, 500 eV)", "known_error": "The permittivity was 5% too high on average, against 36 measured crystals. This inverse capacitance wasn't compared with measurements. A k-mesh twice as fine moved it by up to 0.3 m²/F on ten electrodes. VASP repeated it within 0.5 on five of the six stacks that had a value in both codes.", "errors_from_the_lines_bend_and_any_leak_alone": {"permittivity": 0.002, "inverse_capacitance_m2_per_F": 0.03}, "electronic_permittivity": 4.27, "inverse_interface_capacitance_m2_per_F": 12.6, "added_oxide_thickness_A": 4.4}, "bulk_crystal": {"method": "The dielectric response of the film's bulk crystal in r²SCAN+rVV10, along the film's normal, at 0 K and in a fixed cell", "program": "our DFT code", "known_error": "Against measurements, the electronic value was 5% too high on average (41 crystals). The static one was a median of 5% off (43), but up to 60% too high where a mode is soft, and over three times too high in rutile.", "pressure_at_this_lattice_GPa": 0.1, "static_permittivity": 11.1, "electronic_permittivity": 4.27}, "structure": {"about": "As relaxed above. The first 150 atoms are the film's.", "cell_in_the_plane_A": [[4.143, 4.143], [-12.43, 8.287]], "symbols": "Br La O O La Br Br La O O La Br Br La O O La Br Br La O O La Br Br La O O La Br Br La O O La Br Br La O O La Br Br La O O La Br Br La O O La Br Br La O O La Br Br La O O La Br Br La O O La Br Br La O O La Br Br La O O La Br Br La O O La Br Br La O O La Br Br La O O La Br Br La O O La Br Br La O O La Br Br La O O La Br Br La O O La Br Br La O O La Br Br La O O La Br Br La O O La Br Br La O O La Br Se Mo Se Se Mo Se Se Mo Se Se Mo Se Se Mo Se Se Mo Se Se Mo Se Se Mo Se Se Mo Se", "positions_A": "-6.22 8.32 47.85; -8.29 10.39 46.26; -8.29 8.32 45.07; -6.22 10.39 45.07; -6.22 8.32 43.88; -8.29 10.39 42.38; -6.22 8.32 40.34; -8.29 10.39 38.85; -8.29 8.32 37.66; -6.22 10.39 37.66; -6.22 8.32 36.46; -8.29 10.39 34.97; -6.22 8.32 32.93; -8.30 10.39 31.44; -8.30 8.32 30.25; -6.22 10.39 30.25; -6.22 8.32 29.05; -8.30 10.39 27.56; -6.22 8.32 25.52; -8.30 10.39 24.03; -8.30 8.32 22.84; -6.23 10.39 22.84; -6.23 8.32 21.64; -8.30 10.39 20.15; -6.23 8.32 18.11; -8.30 10.39 16.62; -8.30 8.32 15.43; -6.23 10.39 15.43; -6.23 8.32 14.24; -8.30 10.38 12.67; -2.08 4.17 47.85; -4.15 6.25 46.26; -4.15 4.17 45.07; -2.08 6.25 45.07; -2.08 4.18 43.88; -4.15 6.25 42.38; -2.08 4.17 40.34; -4.15 6.25 38.85; -4.15 4.17 37.66; -2.08 6.25 37.66; -2.08 4.17 36.46; -4.15 6.25 34.97; -2.08 4.17 32.93; -4.15 6.25 31.44; -4.15 4.17 30.25; -2.08 6.25 30.25; -2.08 4.17 29.05; -4.15 6.25 27.56; -2.08 4.17 25.52; -4.15 6.25 24.03; -4.15 4.17 22.84; -2.08 6.24 22.84; -2.08 4.17 21.64; -4.15 6.24 20.15; -2.08 4.17 18.11; -4.16 6.24 16.62; -4.16 4.17 15.42; -2.08 6.24 15.43; -2.08 4.17 14.24; -4.14 6.26 12.67; -6.22 4.17 47.85; -8.29 6.25 46.26; -4.15 8.32 45.07; -6.22 6.25 45.07; -6.22 4.18 43.88; -8.29 6.25 42.38; -2.08 8.32 40.34; -8.29 6.25 38.85; -4.15 8.32 37.66; -6.22 6.25 37.66; -2.08 8.32 36.46; -8.29 6.25 34.97; -2.08 8.32 32.93; -8.30 6.25 31.44; -4.15 8.32 30.25; -6.22 6.25 30.25; -2.08 8.32 29.05; -8.30 6.25 27.56; -2.08 8.32 25.52; -8.30 6.25 24.03; -4.15 8.32 22.84; -6.23 6.24 22.84; -2.08 8.32 21.64; -8.30 6.24 20.15; -2.08 8.32 18.11; -8.30 6.24 16.62; -4.16 8.32 15.43; -6.23 6.24 15.43; -2.08 8.32 14.24; -8.30 6.24 12.67; -10.37 8.32 47.85; -0.01 2.10 46.26; -12.44 8.32 45.07; -10.37 10.39 45.07; -10.37 8.32 43.88; -0.01 2.10 42.38; -10.37 8.32 40.34; -0.01 2.10 38.85; -0.01 0.03 37.66; 2.06 2.10 37.66; -10.37 8.32 36.46; -0.01 2.10 34.97; -10.37 8.32 32.93; -0.01 2.10 31.44; -0.01 0.03 30.25; 2.06 2.10 30.25; -10.37 8.32 29.05; -0.01 2.10 27.56; -10.37 8.32 25.52; -0.01 2.10 24.03; -0.01 0.03 22.84; 2.06 2.10 22.84; -10.37 8.32 21.64; -0.01 2.10 20.15; -10.37 8.32 18.11; -0.01 2.10 16.62; -8.30 12.46 15.43; -10.37 10.39 15.43; -10.37 8.32 14.24; 0.00 2.11 12.67; 2.06 4.17 47.85; -0.01 6.25 46.26; -0.01 4.17 45.07; -2.08 2.10 45.07; 2.06 4.18 43.88; -0.01 6.25 42.38; 2.06 4.17 40.34; -0.01 6.25 38.85; -0.01 4.17 37.66; -2.08 2.10 37.66; 2.06 4.17 36.46; -0.01 6.25 34.97; 2.06 4.17 32.93; -0.01 6.25 31.44; -0.01 4.17 30.25; -2.08 2.10 30.25; 2.06 4.17 29.05; -0.01 6.25 27.56; 2.06 4.17 25.52; -0.01 6.25 24.03; -0.01 4.17 22.84; -2.08 2.10 22.84; 2.06 4.17 21.64; -0.01 6.24 20.15; 2.06 4.17 18.11; -0.01 6.24 16.62; -0.01 4.17 15.43; -2.08 2.10 15.42; 2.06 4.17 14.24; -0.03 6.23 12.67; -2.20 6.31 6.00; -4.05 6.76 7.66; -2.20 6.31 9.31; -4.50 8.61 6.00; -6.35 9.07 7.65; -4.51 8.61 9.31; -5.43 5.39 6.00; -7.28 5.84 7.66; -5.43 5.39 9.31; -6.80 10.92 6.00; -8.66 11.37 7.66; -6.80 10.92 9.30; -7.73 7.70 6.00; -9.58 8.15 7.65; -7.72 7.70 9.30; -0.82 0.79 6.00; 1.47 5.38 7.65; -0.83 0.78 9.31; -10.03 10.00 6.00; 0.55 2.16 7.66; -10.03 9.99 9.31; -3.12 3.09 6.00; -4.97 3.54 7.65; -3.11 3.10 9.30; 0.10 4.01 6.00; -1.75 4.47 7.65; 0.10 4.01 9.31"}, "run_times": ["structure search with the learned potential PET-MAD and D3 (204 atoms): 180 s on 16 vCPUs (Intel Xeon).", "r²SCAN+rVV10 relaxation of the stack in our DFT code, with no result: 95 s on 16 vCPUs (AMD EPYC).", "r²SCAN+rVV10 relaxation of the stack in our DFT code, with no result: 286 s on 32 vCPUs (AMD EPYC).", "r²SCAN+rVV10 relaxation of the stack in our DFT code (177 atoms): 1,035 s on 60 vCPUs (Intel Xeon).", "r²SCAN+rVV10 gating of the stack with frozen ions in our DFT code (177 atoms): 1,251 s on 60 vCPUs (Intel Xeon).", "r²SCAN+rVV10 gating of the stack in our DFT code, with no result: 5,588 s on 60 vCPUs (Intel Xeon).", "r²SCAN+rVV10 dielectric response of the bulk crystal in our DFT code (6 atoms): 66 s on 16 vCPUs (Intel Xeon)."]}